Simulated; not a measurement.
{"formula": "CoRhGa2", "space_group": "Fm-3m", "property": "plasma frequency and Fermi velocity", "method": {"name": "r²SCAN", "program": "The DFT code and BoltzTraP2 26.3.1", "known_error": "In our tests on 28 metals, its plasma frequencies missed the measured ones by 13% in the median and were mostly too high, most of all in the magnets Fe and FeSn, at 1.7 and 2.6 times the measured."}, "notes": ["BoltzTraP2 interpolated the bands from 189 irreducible k-points. The sums over the Fermi surface are at 300 K, without spin–orbit coupling, averaged over magnetic domains. The plasma frequency is Drude's, unscreened. All electrons are taken to have one mean free path λ, which isn't calculated. Correlations that make electrons heavier are left out.", "These are the figures of the magnetic order that is given, and can change much with that order.", "The remaining notes are on the crystal's structure and ground state.", "r²SCAN puts the magnetic metals Cr, Fe and Co too low in energy beside many of their compounds, so one that has been made can seem unstable, most of all where that element is among its competing phases.", "r²SCAN can give a metal moments that are too large, or that the real one lacks, and can choose the wrong order."], "caution": "The crystal's structure or ground state is in some doubt; see the notes after the results.", "values": {"plasma_frequency_eV": 4.88, "rms_fermi_velocity_1e5_m_per_s": 6.85, "resistivity_times_mean_free_path_1e-16_ohm_m2": 14.6}, "structure": {"cell": {"a": 5.894}, "sites": [["Co", "4a", 0, 0, 0], ["Rh", "4b", 0.5, 0.5, 0.5], ["Ga", "8c", 0.25, 0.25, 0.25]], "relaxed_in": "r²SCAN", "starting_structure": "a calculated one from the Alexandria database"}, "ground_state": {"method": "r²SCAN", "program": "dft", "energy_above_hull_meV_per_atom": 12, "magnetic_order": "antiferromagnetic"}, "notes_on_the_results": {"notes": ["On their own k-mesh, these sums have 0.25 states per eV and atom at the Fermi level.", "The remaining notes are on the crystal's structure and ground state.", "Another structure of this formula, one from Alexandria in space group P4/mmm, lies 5 meV per atom below the crystal."]}, "run_times": {"this_property": ["r²SCAN single point with band energies, 3 runs (8 atoms, 864 k-points, spin-polarised): from 8 s (bands at 84 k-points) to 28 s (bands at 320 k-points) on 16 vCPUs (Intel Xeon), summing to 54 s.", "BoltzTraP2, band interpolation and Boltzmann transport, 2 runs (8 atoms, 10 bands): 15 s (84 irreducible k-points) and 15 s (189 irreducible k-points) on 4 vCPUs (Intel Xeon).", "Together these used 16 vCPU-minutes."]}}